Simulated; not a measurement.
{"formula": "CsRb2IrH6", "space_group": "Fm-3m", "property": "refractive index and optical absorption", "method": {"name": "r²SCAN by independent particles, moved to HSE06's gap, without excitons, local fields, phonons or spin–orbit coupling", "program": "dft", "known_error": "In our tests on 54 crystals with direct gaps over 1.2 eV, it missed the refractive index measured below the gap by 3% on average, while Abbe numbers were about a quarter too high, and absorption near the edge was often only half the measured."}, "notes": ["If p, d or f levels of Ir form a band edge, spin–orbit coupling mixes them, which can brighten a weak or forbidden transition, though not one that parity forbids.", "If this gap lies between the filled and the empty d levels of Ir, excitations within that shell can absorb light far below it.", "The onsets share the error of HSE06's gap. In our tests on nine compounds of Pd, Pt or Ir without moments, none an oxide, fluoride or chloride, HSE06 missed the measured gap by 0.3 eV on average, either way.", "The remaining notes are on the crystal's structure and ground state.", "The gap in r²SCAN is typically 20 to 30% too narrow, by our tests.", "With spin–orbit coupling a gap in r²SCAN is usually too narrow, so it needn't be nearer the real one than the gap without."], "caution": "Some of these results are doubtful; see the notes after them.", "values": {"refractive_index_at_long_wavelengths": 1.85, "electronic_permittivity": 3.42, "refractive_index_at_589_nm": 1.9, "abbe_number": 25, "onset_of_direct_absorption_at_1_per_μm_eV": 4.83, "onset_above_band_gap_eV": 0.22, "onset_of_direct_absorption_at_10_per_μm_eV": 5.02, "direct_absorption_at_589_nm_per_μm": 0, "efficiency_of_an_ideal_solar_cell_0.5_μm_thick_by_direct_absorption_percent": 0.0}, "structure": {"cell": {"a": 8.871}, "sites": [["Cs", "4a", 0, 0, 0], ["Rb", "8c", 0.25, 0.25, 0.25], ["Ir", "4b", 0.5, 0.5, 0.5], ["H", "24e", 0.3117, 0, 0]], "relaxed_in": "r²SCAN", "starting_structure": "a calculated one from the Alexandria database"}, "ground_state": {"method": "r²SCAN", "program": "dft", "energy_above_hull_meV_per_atom": 16, "magnetic_order": "none"}, "notes_on_the_results": {"notes": ["Every transition is moved up by 0.83 eV, which makes the least direct gap 4.61 eV, as in HSE06. That is also its band gap.", "The transition across r²SCAN's least direct gap, at X, is forbidden or nearly so: its Kane energy 2|p|²/m is under 0.01 eV. The first transition at that point whose mean Kane energy is 1 eV or more lies 0.93 eV higher.", "Up to 12 eV, the mean ε₂, smoothed by 0.1 eV, has peaks of 8.4 at 6.2 eV, 3.3 at 8.3 eV, 2.4 at 9.3 eV and 1.7 at 10.6 eV.", "Spin–orbit coupling, which is left out, narrows the least direct gap by 0.40 eV, and may move the onsets by as much."]}, "run_times": {"this_property": ["HSE06 single point with band energies (10 atoms, 3×3×3 k-mesh, bands at 3 k-points): 6 s on 16 vCPUs (Intel Xeon).", "r²SCAN single point with independent-particle optics (10 atoms, 5×5×5 k-mesh, 66 bands, k·p interpolation between the k-points): 24 s on 4 vCPUs (Intel Xeon).", "r²SCAN single point with independent-particle optics (10 atoms, 5×5×5 k-mesh, 1 k-point for the optics, 25 empty bands): 9 s on 4 vCPUs (Intel Xeon).", "Together these used 3.8 vCPU-minutes."]}}